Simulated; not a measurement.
{"formula": "PbRuF5", "space_group": "C2/c", "property": "refractive index and optical absorption", "method": {"name": "r²SCAN by independent particles, moved to HSE06's gap, without excitons, local fields, phonons or spin–orbit coupling", "program": "dft", "known_error": "We have no test on magnets, and in our tests on 54 other crystals with direct gaps over 1.2 eV, it missed the refractive index measured below the gap by 3% on average."}, "notes": ["Spin–orbit coupling, which is left out, may change the gap and this spectrum.", "The onsets share the error of HSE06's gap. In our one test on a magnet of a 4d or 5d metal HSE06's gap was about 2 eV wider than the measured one, and in 44 magnetic insulators of 3d metals it missed by 0.7 eV on average.", "Coordinates of k are in the reciprocal axes of the conventional cell.", "The remaining notes are on the crystal's structure and ground state.", "The magnetic orders were compared without spin–orbit coupling, which is strong on Ru, and can change which is lowest.", "r²SCAN can choose the wrong magnetic order, or give one to a crystal that really has none."], "caution": "Some of these results are doubtful; see the notes after them.", "structure": {"cell": {"a": 9.582, "b": 6.937, "c": 7.953, "beta": 115.18}, "sites": [["Pb", "4e", 0, 0.4555, 0.25], ["Ru", "4a", 0, 0, 0], ["F", "4e", 0, 0.0823, 0.25], ["F", "8f", 0.0068, 0.2839, 0.9666], ["F", "8f", 0.2258, 0.0104, 0.6177]], "relaxed_in": "r²SCAN", "starting_structure": "a calculated one from the Alexandria database"}, "values": {"refractive_index_at_long_wavelengths": 1.7, "electronic_permittivity": 2.9, "refractive_index_at_589_nm": 1.74, "refractive_index_at_589_nm_by_polarisation": {"along b": 1.71, "at 56° from c": 1.76, "at 30° from a": 1.76}, "birefringence_at_long_wavelengths": 0.05, "birefringence_at_589_nm": 0.059, "abbe_number": null, "onset_of_direct_absorption_at_1_per_μm_eV": 3.62, "onset_above_band_gap_eV": 0.94, "onset_of_direct_absorption_at_10_per_μm_eV": 3.72, "direct_absorption_at_589_nm_per_μm": 0, "efficiency_of_an_ideal_solar_cell_0.5_μm_thick_by_direct_absorption_percent": 3.0}, "ground_state": {"method": "r²SCAN", "program": "dft", "energy_above_hull_meV_per_atom": 64, "magnetic_order": "antiferromagnetic"}, "notes_on_the_results": {"notes": ["Every transition is moved up by 1.86 eV, which makes the least direct gap 2.68 eV, as in HSE06. That is also its band gap.", "The transition across r²SCAN's least direct gap, at the zone-boundary point k = (0.5, 0.5, 0), is forbidden or nearly so: its Kane energy 2|p|²/m is under 0.01 eV. No transition at that point up to 3.0 eV higher has a mean Kane energy of 1 eV.", "Direct absorption that is under 1 per μm, but can still matter in a thick piece, begins at the least direct gap of 2.68 eV.", "Some polarisation reaches 1 per μm at 2.72 eV, but from 2.79 to 3.22 eV none does, and only at 3.66 eV do they all. The first polarisation lies at 12° from a and the last perpendicular to the bc plane, 11° apart. In between, the strongest absorption falls back to 0.00 per μm, at 2.96 eV.", "Up to 10 eV, the mean ε₂, smoothed by 0.1 eV, has peaks of 1.1 at 3.9 eV and 4.1 at 7.3 eV.", "The mean index rises by 0.0375 from 656 to 486 nm, for an Abbe number of 19.8, which doesn't count, since the crystal absorbs at or near those wavelengths.", "Sunlight (AM1.5G) offers 4.2 mA/cm² above the band gap of 2.68 eV, of which a film 500 nm thick on a mirror, with no reflection at its front, absorbs 1.4. With only the radiative loss of a perfect absorber with that gap, a film's efficiency would be 3.0%. That is as uncertain as the absorption near the edge.", "The shift exceeds the gap that it corrects, so the strength of the absorption near the edge is uncertain. Where that absorption is strong, the index is uncertain too, even at long wavelengths. In a magnet one shift for all transitions is crude, and those within an ion's own shell, which colour many such crystals, are missing. With Pb, spin–orbit coupling could lower the edge by anything from almost nothing to about 1.2 eV, and no value from this spectrum is corrected for that. If p, d or f levels of Pb form a band edge, spin–orbit coupling mixes them, which can brighten a weak or forbidden transition, though not one that parity forbids, and can shrink the spread between polarisations.", "A weaker band lies below the main absorption, and the onset at 1 per μm may be either's.", "The remaining notes are on the crystal's structure and ground state.", "Without a U, the gap in r²SCAN of a compound with moments on an open d shell can be several times too narrow."]}, "run_times": {"this_property": ["HSE06 single point with band energies (14 atoms, 32 k-points, bands at 4 k-points, spin-polarised): 1.7 min on 16 vCPUs (Intel Xeon).", "r²SCAN single point with independent-particle optics (14 atoms, 189 k-points, 124 bands, k·p interpolation between the k-points, spin-polarised): 84 s on 16 vCPUs (Intel Xeon).", "r²SCAN single point with independent-particle optics (14 atoms, 189 k-points, 1 k-point for the optics, 30 empty bands, spin-polarised): 2.3 min on 16 vCPUs (Intel Xeon).", "Together these used 86 vCPU-minutes."]}}